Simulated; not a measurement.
{"formula": "WO3", "space_group": "P6_3cm", "property": "Pockels effect", "method": {"name": "r²SCAN perturbation theory for χ⁽²⁾, the Raman tensors, the Born charges and the vibrations at Γ, in a clamped cell at 0 K and at low optical frequency", "program": "The DFT code, with our own scripts for combining those by Veithen, Gonze and Ghosez's formula", "known_error": "In our tests of χ⁽²⁾, from which the electrons' part follows, on 17 crystals with gaps over 1.5 eV in r²SCAN, a main entry was typically 15% from the one measured with infrared light and at worst 3 times it, in NaNO₂, and small entries were far rougher."}, "notes": ["The electrons' response keeps r²SCAN's own gap, which is about 2.4 eV on its k-mesh, though a mesh can miss the band edges. The electrons' part of r doesn't rest on the vibrations, and is given for its own best directions.", "The values leave out spin–orbit coupling.", "The remaining notes are on the crystal's structure and ground state.", "The gap in r²SCAN is typically 20 to 30% too narrow, by our tests.", "With spin–orbit coupling a gap in r²SCAN is usually too narrow, so it needn't be nearer the real one than the gap without."], "caution": "The crystal's structure or ground state is in some doubt; see the notes after the results.", "values": {"largest_r_pm_per_V": null, "largest_n3r_pm_per_V": null, "largest_n3r_over_the_permittivity_along_the_field_pm_per_V": null, "largest_electrons_part_pm_per_V": 5.38, "refractive_indices_for_light_polarised": {"across c": 2.197, "along c": 2.137}}, "measured": ["Measured on WO3 (P21/c): refractive index 2.5 (single crystal, 298 K, mean of principal indices, modified Chaulnes method)."], "structure": {"cell": {"a": 7.385, "c": 7.674}, "sites": [["W", "6c", 0.471, 0, 0], ["O", "6c", 0.4969, 0, 0.2303], ["O", "12d", 0.2086, 0.4253, 0.4775]], "relaxed_in": "r²SCAN", "starting_structure": "a calculated one from the Materials Project"}, "ground_state": {"method": "r²SCAN", "program": "dft", "energy_above_hull_meV_per_atom": 11, "magnetic_order": "none"}, "notes_on_the_results": {"notes": ["No r is given. A vibration at Γ is imaginary, at 35i cm⁻¹, so in r²SCAN the crystal would distort, unless zero-point motion or heat holds it. The ions' response is given only at a minimum. That vibration's kinetic energy is 96% O. Moving the atoms along the vibration at 35i cm⁻¹ would lower the space group to P6_3.", "The remaining notes are on the crystal's structure and ground state.", "The crystal lies 11 meV per atom above another structure of this formula, a measured one (COD 2106293) in space group P-1."]}, "run_times": {"this_property": ["r²SCAN DFPT Raman tensors and χ⁽²⁾ with their ground state (24 atoms, 3×3×3 k-mesh, 4×4×4 k-mesh for the density and further k-points of its own for the field's response): 5.6 min on 16 vCPUs (Intel Xeon).", "r²SCAN DFPT Γ-point phonons, permittivity and Born charges with their ground state (24 atoms, 4×4×4 k-mesh, further k-points of its own for the field's response): 1.7 min on 16 vCPUs (AMD EPYC).", "Together these used 1.9 vCPU-hours."]}}